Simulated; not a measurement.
{"formula": "NaMn2H2Si3BO11", "space_group": "P-1", "property": "orbital make-up of the electronic states", "method": {"name": "r²SCAN+U (U = 1.7 eV on Mn), with Löwdin's projections of the states", "program": "our DFT code", "known_error": "In our tests on eleven compounds of Cr to Ni, VASP's U, which acts on other orbitals than our DFT code's, gave the d states 1 to 9 points more of the valence edge, in one made the lowest empty state another band's, and moved the d states' centre up by up to 0.4 eV and the anion's p down by up to 0.6 in the five where those were compared, while another choice of orbitals often changes a share by 10 to 60% of itself."}, "notes": ["Our DFT code projects the states on free atoms' orbitals, made orthogonal by Löwdin's method, and our own script averages over energy, so counts and shares are approximate.", "A shell's centre is the mean energy of the middle 80% of its filled states, over all its element's atoms, and its marks are the means around their 10% and 90% points. Its count includes its share of the bonds, so a formally empty shell has one too.", "What a shell has below the lowest energy that is counted, as in the 2s bands of N, O and F, is left out, so its count can be short.", "Energies are from the valence-band top, and states are counted down to −12 eV. A shell may have gaps between its marks, so its centre is a mean and needn't be a level. Weight in a distant band can pull a mark far out, and the centre too.", "The U lowers the filled states of the shell that it acts on and raises the empty ones, so these figures depend on its size.", "The shares of the highest filled and the lowest empty state are means over any states that are degenerate with them. Those within 0.3 eV can differ, since a flatter band nearby can outweigh that state.", "The remaining notes are on the crystal's structure and ground state.", "In our tests on oxides of divalent Mn or Ni, the gap in r²SCAN with a U was mostly too narrow, by up to 1.8 eV.", "r²SCAN+U can choose the wrong magnetic order, or give one to a crystal that really has none."], "caution": "Some of these results are doubtful; see the notes after them.", "values": {"filled_shells": {"Mn 3d": {"electrons_per_atom": 5.2, "centre_eV": -2.36, "lower_mark_eV": -5.0, "upper_mark_eV": -0.5}, "H 1s": {"electrons_per_atom": 0.3, "centre_eV": -7.54, "lower_mark_eV": -9.2, "upper_mark_eV": -4.8}, "Si 3p": {"electrons_per_atom": 0.9, "centre_eV": -6.09, "lower_mark_eV": -8.5, "upper_mark_eV": -3.5}, "B 2p": {"electrons_per_atom": 1.0, "centre_eV": -7.13, "lower_mark_eV": -8.5, "upper_mark_eV": -4.7}, "O 2p": {"electrons_per_atom": 5.1, "centre_eV": -4.43, "lower_mark_eV": -8.0, "upper_mark_eV": -2.2}}, "shares_within_0.3_eV_of_the_valence_band_top_percent": {"Mn 3d": 53, "O 2p": 43, "Si 3p": 1, "the rest": 2}, "shares_within_0.3_eV_of_the_conduction_band_bottom_percent": {"O 2p": 4, "H 1s": 3, "Si 3p": 2, "the rest": 91}, "shares_of_the_highest_filled_state_percent": {"Mn 3d": 50, "O 2p": 47, "Si 3p": 1, "the rest": 2}, "shares_of_the_lowest_empty_state_percent": {"H 1s": 3, "O 2p": 2, "Si 3p": 1, "the rest": 93}, "other_spins_edge_below_the_valence_band_top_eV": 1.79, "other_spins_edge_above_the_conduction_band_bottom_eV": 0.35, "top_and_bottom_have_opposite_spins": false}, "structure": {"cell": {"a": 6.846, "b": 7.55, "c": 8.886, "alpha": 100.02, "beta": 103.27, "gamma": 102.75}, "sites": [["Na", "2i", 0.1186, 0.3503, 0.1853], ["Mn", "2i", 0.1314, 0.8766, 0.6113], ["Mn", "2i", 0.3764, 0.1305, 0.4036], ["H", "2i", 0.2938, 0.8643, 0.925], ["H", "2i", 0.4756, 0.212, 0.19], ["Si", "2i", 0.01, 0.7368, 0.2247], ["Si", "2i", 0.2701, 0.4733, 0.6165], ["Si", "2i", 0.455, 0.7414, 0.2134], ["B", "2i", 0.2887, 0.1311, 0.9712], ["O", "2i", 0.0793, 0.9199, 0.369], ["O", "2i", 0.0958, 0.4477, 0.7184], ["O", "2i", 0.1399, 0.2365, 0.9321], ["O", "2i", 0.1847, 0.3155, 0.4505], ["O", "2i", 0.2018, 0.9329, 0.8756], ["O", "2i", 0.2013, 0.6769, 0.1686], ["O", "2i", 0.3326, 0.1358, 0.1432], ["O", "2i", 0.3266, 0.6868, 0.6021], ["O", "2i", 0.4433, 0.0782, 0.6384], ["O", "2i", 0.4783, 0.4371, 0.7302], ["O", "2i", 0.4896, 0.2178, 0.9462]], "relaxed_in": "r²SCAN+U (U = 1.7 eV on Mn)", "starting_structure": "a calculated one from the Materials Project"}, "ground_state": {"method": "r²SCAN+U", "program": "our DFT code", "energy_above_hull_meV_per_atom": 0, "magnetic_order": "ferromagnetic", "kind_of_order_is_decided_in_this_method": false}, "notes_on_the_results": {"notes": ["The rest of the states lies in shells that aren't named, such as most elements' outer s, or in no orbital, as between the atoms. At the conduction-band bottom it is so large that the named shells are a poor description. Most metals' empty p shells aren't projected on, so their neighbours' counts and shares take in part of that weight.", "The remaining notes are on the crystal's structure and ground state.", "The magnetic order is undecided, since the lowest states are too close to rank with confidence.", "The gap depends on the order: in r²SCAN+U and on the same k-points, another state, with opposed spins and no net moment, has a gap that is 0.23 eV wider."]}, "run_times": {"this_property": ["Our DFT code, r²SCAN+U single point with density of states (40 atoms, 48 k-points, 504-point k-mesh for the density of states, spin-polarised): 4.9 min on 16 vCPUs (AMD EPYC)."]}}